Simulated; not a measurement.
{"formula": "FeRh8Pt2", "space_group": "C2/m", "property": "relaxed structure and formation energy", "method": {"name": "r²SCAN", "program": "dft", "known_error": "On magnetic metals in our tests, it missed measured formation enthalpies by 0.08 eV per atom and volumes by 2% on average. Its competing phases and elements may have used any of our builds. Put on one zero, their energies agreed within 0.13 meV per atom in nine of ten, but about one magnetic run in fifty ended in another state."}, "notes": ["A learned potential took the relaxation's first steps, and DFT finished it. No distortion of lower symmetry was looked for, except any that an order of spins or orbitals brings, so the crystal may be unstable against one.", "The values with spin–orbit coupling rest on a further run, with no atom moved and the spins started along c. All the others leave it out.", "The hull is built from a list of measured and predicted phases of these elements, in the same method. Most of those were relaxed by a learned potential and then loosely by DFT, which in a few left the potential's cell as it was.", "In our tests the cohesive energies of 22 transition metals missed by 0.4 eV per atom on average, and a compound carries its elements' errors in proportion.", "The states at the Fermi level are averaged over about 0.1 eV.", "A label such as Rh1 counts that element's sites, in the structure's order.", "The formation energy is relative to ferromagnetic bcc Fe, fcc Rh and fcc Pt.", "Our list of phases has no other structure of this formula, so none was compared.", "r²SCAN puts the magnetic metals Cr, Fe and Co too low in energy beside many of their compounds, so one that has been made can seem unstable, most of all where that element is among its competing phases. In our tests, the formation energies of CoSb, Co₂P, Zr₂Co, HfCo₂, FeGe, FeSi and Cr₃Si lay about 0.1 to 0.2 eV per atom above measured ones, but those of Pt's alloys with Cr or Fe (CrPt₃, FePt, FePt₃ and Fe₃Pt) lay about as far below.", "r²SCAN can give a metal moments that are too large, or that the real one lacks, and can choose the wrong order."], "structure": {"cell": {"a": 13.757, "b": 3.824, "c": 6.033, "beta": 105.25}, "sites": [["Fe", "2a", 0, 0, 0], ["Rh", "4i", 0.0881, 0, 0.4488], ["Rh", "4i", 0.1789, 0, 0.9107], ["Rh", "4i", 0.3666, 0, 0.8235], ["Rh", "4i", 0.4569, 0, 0.2693], ["Pt", "4i", 0.2746, 0, 0.3614]], "relaxed_in": "r²SCAN", "before_relaxation": {"source": "a calculated one from the Alexandria database", "space_group": "C2/m", "cell": {"a": 13.884, "b": 3.858, "c": 6.087, "beta": 105.29}, "sites": [["Fe", "2a", 0, 0, 0], ["Rh", "4i", 0.0884, 0, 0.449], ["Rh", "4i", 0.1787, 0, 0.9099], ["Rh", "4i", 0.3669, 0, 0.8236], ["Rh", "4i", 0.4569, 0, 0.2691], ["Pt", "4i", 0.2743, 0, 0.3612]]}}, "values": {"formation_energy_eV_per_atom": -0.058, "energy_above_hull_meV_per_atom": 40, "cohesive_energy_eV_per_atom": 5.47, "band_gap_eV": 0.0, "states_at_fermi_level_per_eV_per_atom": 1.17, "unenhanced_sommerfeld_coefficient_mJ_per_K2_per_mol_of_atoms": 2.75, "density_g_per_cm3": 13.77, "volume_Å3_per_atom": 13.92, "magnetic_order": "antiferromagnetic", "kind_of_order_is_decided_in_this_method": true, "net_moment_μB_per_formula_unit": 0.0, "formation_energy_with_spin_orbit_eV_per_atom": -0.059, "band_gap_with_spin_orbit_eV": 0.0, "states_at_fermi_level_with_spin_orbit_per_eV_per_atom": 1.16, "dimensions_of_bonding": 3, "is_polar": false, "nearest_neighbours_Å": {"Rh–Rh": 2.63, "Fe–Rh": 2.65, "Rh–Pt": 2.69}, "neighbours": {"Fe": "12 Rh (2 at 2.65, 2 at 2.66 and 8 at 2.67 Å) [cuboctahedron]", "Rh1": "8 Rh at 2.65 to 2.74 Å, 1 Fe at 2.66 Å and 3 Pt (2 at 2.72 and 1 at 2.75 Å) [cuboctahedron]", "Rh2": "1 Fe at 2.65 Å, 8 Rh at 2.67 to 2.77 Å and 3 Pt (1 at 2.69 and 2 at 2.70 Å) [cuboctahedron]", "Rh3": "7 Rh at 2.63 to 2.77 Å, 2 Fe at 2.67 Å and 3 Pt (1 at 2.74 and 2 at 2.75 Å) [cuboctahedron]", "Rh4": "9 Rh at 2.63 to 2.74 Å, 2 Fe at 2.67 Å and 1 Pt at 2.71 Å [cuboctahedron]", "Pt": "10 Rh at 2.69 to 2.75 Å and 2 Pt at 2.74 Å [cuboctahedron]"}, "shortest_distances_of_other_pairs_Å": {"Fe–Fe": 3.82, "Fe–Pt": 3.83}, "lowest_mixture_of_other_formulas": [{"formula": "Rh", "share_of_atoms": 0.636}, {"formula": "FeRhPt2", "space_group": "P4/mmm", "share_of_atoms": 0.364, "formation_energy_eV_per_atom": -0.27, "structure_is_from": "OQMD"}], "energy_above_that_mixture_meV_per_atom": 40}, "run_times": {"relaxation_and_ground_state": ["The learned potential PET-OMat, first guess at the structure, which DFT may not use (11 atoms): 9 s on 4 vCPUs (Intel Xeon).", "r²SCAN single point, 2 runs (11 atoms): 17 s (72 k-points, spin-polarised) and 21 s (336 k-points, light settings) on 4 vCPUs (AMD EPYC).", "r²SCAN single point, 11 runs (spin-polarised): from 13 s (11 atoms, 336 k-points, light settings) to 52 s (22 atoms, 300 k-points) on 16 vCPUs (AMD EPYC), summing to 5.0 min.", "r²SCAN relaxation, 2 runs (spin-polarised): 14 s (22 atoms, 120 k-points, 3 steps) and 26 s (11 atoms, 240 k-points, 5 steps) on 16 vCPUs (AMD EPYC).", "r²SCAN single point with band energies (22 atoms, 300 k-points, bands at 232 k-points, spin-polarised): 91 s on 16 vCPUs (AMD EPYC).", "r²SCAN single point with density of states (22 atoms, 81 k-points, 648-point k-mesh for the density of states, spin-polarised): 50 s on 16 vCPUs (AMD EPYC).", "r²SCAN+SOC single point with density of states (22 atoms, 81 k-points, 648-point k-mesh for the density of states): 3.5 min on 16 vCPUs (AMD EPYC).", "Together these used 3.1 vCPU-hours."]}}